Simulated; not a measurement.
{"formula": "Ni2RhSe4", "space_group": "P-1", "property": "electric field gradients and quadrupole couplings", "method": {"name": "r²SCAN", "program": "our DFT code", "known_error": "In our tests on 74 crystals, 83 quadrupole couplings of various elements lay typically 10% from the measured ones, and within 25% four times in five, though small ones can be far off."}, "notes": ["The gradients are for atoms at rest. Vzz is the tensor's principal value of largest size. A coupling is the size of eQVzz/h, for the isotope's tabulated quadrupole moment Q (Stone, IAEA, INDC(NDS)-0833, 2021). A site's number counts its element's sites in the structure's order.", "The gradient at Ni is less sure than the known error says. In our repeats of gradients over 0.3 × 10²¹ V/m² that passed our other checks, our DFT code's and VASP's sizes differed by over a quarter at 17 of 48 sites of Ni and 12 of 44 of Ir, against 4% of all others."], "caution": "Some of these results are doubtful; see the notes after them.", "values": {"sites": {"Ni": {"Vzz_1e21_V_per_m2": -5.43, "asymmetry": 0.62, "Vzz_axis": "towards a neighbouring Se", "isotope": "61Ni", "quadrupole_coupling_size_MHz": 21.3, "highest_NQR_line_MHz": 11.3}, "Rh": {"Vzz_1e21_V_per_m2": -2.73, "asymmetry": 0.35}, "Se1": {"Vzz_1e21_V_per_m2": 8.07, "asymmetry": 0.45}, "Se2": {"Vzz_1e21_V_per_m2": 10.6, "asymmetry": 0.99}}}, "structure": {"cell": {"a": 3.862, "b": 6.027, "c": 6.008, "alpha": 64.72, "beta": 85.35, "gamma": 77.42}, "sites": [["Ni", "2i", 0.3609, 0.4458, 0.3173], ["Rh", "1a", 0, 0, 0], ["Se", "2i", 0.0918, 0.7505, 0.4564], ["Se", "2i", 0.4117, 0.2548, 0.0374]], "relaxed_in": "r²SCAN", "starting_structure": "a calculated one from the Alexandria database"}, "ground_state": {"method": "r²SCAN", "program": "our DFT code", "energy_above_hull_meV_per_atom": 28, "magnetic_order": "none"}, "notes_on_the_results": {"notes": ["By Löwdin's projections, Ni's d orbitals hold 8.79 electrons, and dxy + dx²−y² − (dxz + dyz)/2 − dz² is −0.27, with z along the axis of Vzz. These counts move charge from anions to cations, so they compare only between sites with like neighbours, and to about 0.03 electron. A positive imbalance makes Vzz more positive, but uneven p orbitals, which aren't counted, often outweigh it.", "At Rh, Se1 and Se2, a coarser mesh of k-points may change the gradient by up to a quarter, or by 0.04 × 10²¹ V/m² where it is small.", "Where the asymmetry is near 1, Vzz's sign and axis say little.", "The remaining notes are on the crystal's structure and ground state.", "Another structure of this formula, one built by analogy with a form of Ni₂RhS₄, in space group Imma, lies 27 meV per atom below the crystal."]}, "run_times": {"this_property": ["Our DFT code, r²SCAN single point with electric field gradients, 2 runs (7 atoms): 55 s (1,683 k-points) and 1.9 min (3,528 k-points) on 16 vCPUs (Intel Xeon).", "Our DFT code, r²SCAN single point (7 atoms, 728 k-points): 41 s on 16 vCPUs (Intel Xeon).", "Together these used 55 vCPU-minutes."]}}